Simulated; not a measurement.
{"material": "amorphous Si₇₇B₂₃ oxynitride with 77% N", "nominal_atomic_percent": {"B": 9.74, "N": 44.39, "O": 13.26, "Si": 32.61}, "how_its_cells_were_made": "The learned potential PET-MAD-S 1.6 cooled 6 melts of about 98 atoms (starting temperature 3700 to 4200 K) at 100 to 120 K/ps, with its pressure corrected to DFT's, to 45% of their starting temperature, and then to 300 K in a few ps. VASP, in r²SCAN+rVV10 without spin, then relaxed each glass's atoms and volume at 0 K. Springs kept the hot anions from pairing. So fast a quench leaves more disorder than a real glass has, and the composition may really crystallise or unmix.", "caution": "Some of these results are doubtful; see the notes after them.", "cell": "Number 6 of 6. One cell's values scatter about the glass's.", "atoms_in_the_cell": {"B": 10, "N": 44, "O": 13, "Si": 32}, "structure": {"method": "A learned potential's quench, last relaxed in r²SCAN+rVV10 by our DFT code.", "cubic_cell_side_angstrom": 10.474, "positions_angstrom": {"B": [[2.88, 0.11, 9.13], [4.11, 1.28, 0.24], [1.34, 4.55, 9.33], [6.3, 3.82, 5.44], [4.12, 7.14, 9.44], [7.6, 9.24, 0.96], [0.48, 1.04, 8.81], [9.02, 8.38, 5.35], [7.45, 5.4, 4.37], [7.54, 1.02, 4.44]], "N": [[5.3, 9.13, 3.86], [7.65, 3.76, 1.59], [8.33, 2.4, 9.67], [5.67, 4.05, 6.55], [2.61, 3.31, 3.66], [4.19, 6.6, 8.14], [6.64, 0.42, 5.45], [2.94, 6.76, 10.15], [0.32, 7.92, 10.3], [3.67, 2.03, 1.2], [3.96, 7.57, 2.02], [7.15, 10.01, 10.24], [6.65, 6.32, 3.64], [1.2, 0.96, 4.04], [6.72, 8.42, 1.77], [2.25, 2.66, 6.06], [8.88, 1.18, 4.49], [9.37, 6.49, 2.34], [1.03, 5.77, 4.22], [0.48, 8.62, 3.27], [2.47, 9.3, 9.15], [8.99, 9.21, 1.33], [8.35, 3.85, 7.18], [6.82, 6.39, 7.55], [1.58, 6.95, 7.92], [5.17, 8.02, 9.99], [10.0, 0.18, 9.56], [4.37, 0.4, 9.65], [9.33, 7.04, 8.36], [0.0, 3.48, 5.02], [10.36, 7.87, 5.72], [2.84, 5.33, 5.99], [6.03, 9.05, 7.78], [0.43, 5.13, 10.01], [7.92, 0.83, 7.82], [6.58, 1.35, 3.3], [2.23, 4.13, 8.39], [0.01, 2.13, 7.93], [8.17, 8.73, 6.48], [1.96, 1.19, 8.74], [8.35, 8.47, 4.04], [2.78, 7.87, 4.6], [7.12, 3.91, 4.33], [5.2, 3.75, 2.59]], "O": [[5.0, 7.18, 5.75], [4.14, 5.7, 3.76], [1.43, 6.54, 1.81], [8.53, 5.43, 0.06], [5.67, 5.96, 1.23], [10.26, 4.25, 2.13], [6.55, 4.3, 9.24], [8.52, 5.66, 5.17], [4.02, 1.01, 4.6], [0.88, 10.38, 1.35], [3.16, 4.76, 1.41], [0.04, 5.33, 6.75], [2.89, 9.9, 2.83]], "Si": [[8.79, 2.39, 7.94], [6.74, 8.12, 3.5], [5.42, 7.36, 7.28], [7.94, 7.59, 7.68], [3.68, 6.48, 5.09], [8.29, 0.64, 9.5], [6.66, 2.99, 2.86], [10.3, 1.88, 4.51], [5.4, 5.43, 2.78], [8.85, 5.0, 1.68], [6.81, 4.63, 7.64], [1.1, 7.53, 4.49], [7.18, 10.11, 6.83], [10.38, 9.53, 0.33], [1.29, 10.12, 2.89], [5.45, 0.35, 4.24], [9.92, 6.45, 9.88], [2.91, 6.36, 1.29], [0.11, 6.9, 7.14], [1.78, 4.24, 4.98], [9.39, 8.21, 2.68], [3.56, 3.38, 2.2], [9.42, 4.47, 5.93], [2.75, 5.68, 7.63], [3.71, 8.62, 3.35], [7.65, 3.79, 10.32], [5.59, 9.6, 9.44], [2.63, 1.87, 4.61], [0.42, 5.66, 2.68], [1.81, 7.86, 9.38], [5.41, 7.58, 1.11], [1.74, 2.55, 7.66]]}}, "density": {"method": "The volume that VASP's r²SCAN+rVV10 gave after the learned potential's quench.", "known_error": "It was 4% from the measured density (root mean square) in 45 oxide glasses and dense films.", "g_per_cm3": 2.65}, "thermal_conductivity": {"method": "Calculated by the harmonic theory of Allen and Feldman, in r²SCAN+rVV10 without spin, by our plane-wave PAW DFT code. That relaxed the cell's atoms again at its volume, to 0.003 eV/Å, and found its force constants by perturbation theory, at 500 eV and Γ. They were interpolated to 4×4×4 wavevectors, with the long-ranged forces of the Born charges. A mode's diffusivity sums its couplings to the others by the heat flux, and we gave that sum's delta function a Gaussian's standard deviation of 1.8 meV, which is four spacings of the lower half of the modes. The modes have Bose–Einstein statistics, and the structure is frozen at every temperature. Anharmonicity, the long free paths of sound waves, any electrons' heat and a film's interfaces are left out.", "known_error": "It usually reads low, and it failed its check on films. For about 55 bulk oxide glasses at room temperature, it gave a median 0.8 of the measured value, and 0.65 to 1.1 for eight in ten. About a quarter of those were measured as diffusivities, which we multiplied by our own heat capacities. For 19 oxide and nitride films the median was 0.8 too, but that range was 0.5 to 1.6, and it predicted the changes between one laboratory's films no better than assuming none. In–Zn and In–Ga–Zn oxides read 0.45 to 0.75, and no oxide of Hf or Zr could be checked. Other temperatures are nearly unchecked, and the cold values can be much lower still, as Si₃N₄'s was at 100 K.", "cautions": ["Some of these results are doubtful; see the notes after them."], "at_300_k_w_per_m_k": 1.16, "along_x_y_and_z_at_300_k_w_per_m_k": [1.25, 1.09, 1.16], "by_temperature_w_per_m_k": {"100 K": 0.431, "150 K": 0.692, "200 K": 0.895, "250 K": 1.05, "300 K": 1.16, "400 K": 1.32, "500 K": 1.42, "600 K": 1.48}, "notes_on_the_results": {"cautions": ["In this cell, halving or doubling the Gaussian changes the value at 100 K by 12%."]}}, "dielectric_response": {"method": "Perturbation theory in r²SCAN+rVV10 by our DFT code, on a shifted 2×2×2 mesh, with the ions' part from the harmonic modes at Γ. One soft mode can dominate that part in a cell.", "known_error": "These weren't themselves checked against measurements. In 356 oxide cells both constants were a median 2% above those of a method in VASP, whose static constant erred by about 25% against measured oxides. That one was 1.6 to 1.8 times too high for five of nine films with much La or Zr, and only 0.4 to 0.6 of the four highest measured constants, those of Nb₂O₅, SrTa₂O₆, LaLuO₃ and a bismuth borate.", "electronic_dielectric_constant": 3.52, "static_dielectric_constant": 8.47, "mean_born_charges_e": {"B": 1.92, "N": -2.27, "O": -1.93, "Si": 3.31}}, "notes_on_the_results": {"caution": ["In this cell, as last relaxed in r²SCAN+rVV10 by our DFT code, boron has only two neighbours within 2 Å at 3 of 10 sites. The learned potential's fast quench often leaves such atoms, which a real glass needn't have. In r²SCAN+rVV10, cells with them typically have a harmonic mode at 1,800 to 2,100 cm⁻¹, which cells without them lack."]}, "run_times": ["r²SCAN+rVV10 relaxation, perturbation theory with a field and Allen–Feldman sums in our DFT code (99 atoms): 337 s on 16 vCPUs (AMD EPYC)."]}